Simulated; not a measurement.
{"formula": "YTiNbO6", "space_group": "P2_1/c", "property": "Bader charges", "method": {"name": "r²SCAN, with Bader's analysis of the density", "program": "our DFT code", "known_error": "In our tests on over 100 crystals, our DFT code's and VASP's mean charges of an element differed by 0.01 e in the median, and by about 0.3 e at most, in perchlorates, where our DFT code's match a calculation with all the electrons."}, "notes": ["Sites are numbered by element in the order of the structure's list, and are given only where an element's atoms differ by 0.05 e or more.", "A Bader charge is not an oxidation state: in a salt it's usually smaller, and in an alloy it also counts how the atoms share the space.", "Our own script averages the atoms' charges, and gives any maximum of the density on a bond between two like atoms of a non-metal or metalloid to those atoms.", "The remaining notes are on the crystal's structure and ground state.", "In a wide-gap oxide of Ti, V, Nb, Ta, Mo or W, the gap in r²SCAN is typically 0 to 15% below the measured edge of absorption, by our tests."], "structure": {"cell": {"a": 5.179, "b": 14.642, "c": 5.572, "beta": 90.56}, "sites": [["Y", "4e", 0.2441, 0.0002, 0.2366], ["Ti", "4e", 0.1861, 0.6643, 0.1893], ["Nb", "4e", 0.3214, 0.1692, 0.6829], ["O", "4e", 0.0362, 0.0926, 0.5567], ["O", "4e", 0.0841, 0.5868, 0.4122], ["O", "4e", 0.1428, 0.2401, 0.3606], ["O", "4e", 0.3592, 0.7577, 0.3663], ["O", "4e", 0.4169, 0.0852, 0.9092], ["O", "4e", 0.4638, 0.5924, 0.0668]], "relaxed_in": "r²SCAN", "starting_structure": "a calculated one from the Materials Project"}, "values": {"mean_charges_e": {"Y": 2.3, "Ti": 2.33, "Nb": 2.86, "O": -1.25}, "charges_of_unlike_sites_e": {"O1": -1.3, "O2": -1.2, "O3": -1.25, "O4": -1.24, "O5": -1.2, "O6": -1.3}, "mean_basin_volumes_Å3": {"Y": 11.9, "Ti": 7.2, "Nb": 9.1, "O": 12.9}}, "ground_state": {"method": "r²SCAN", "program": "our DFT code", "energy_above_hull_meV_per_atom": 7, "magnetic_order": "none"}, "run_times": {"this_property": ["Our DFT code, r²SCAN single point with Bader charges (36 atoms, 100 k-points): 30 s on 16 vCPUs (AMD EPYC)."]}}